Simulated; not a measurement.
{"material": "amorphous Si₈₇Ca₁₃ oxynitride with 66% N", "nominal_atomic_percent": {"Ca": 5.4, "N": 38.57, "O": 19.87, "Si": 36.16}, "how_its_cells_were_made": "The learned potential PET-MAD-S 1.6 cooled 6 melts of about 100 atoms (starting temperature 3200 to 4100 K) at 70 to 90 K/ps, with its pressure corrected to DFT's, to 45% of their starting temperature, and then to 300 K in a few ps. VASP, in r²SCAN+rVV10 without spin, then relaxed each glass's atoms and volume at 0 K. Springs kept the hot anions from pairing. So fast a quench leaves more disorder than a real glass has, and the composition may really crystallise or unmix.", "cell": "Number 6 of 6. One cell's values scatter about the glass's.", "atoms_in_the_cell": {"Ca": 5, "N": 38, "O": 20, "Si": 36}, "structure": {"method": "A learned potential's quench, last relaxed in r²SCAN+rVV10 by our DFT code.", "cubic_cell_side_angstrom": 10.594, "positions_angstrom": {"Ca": [[9.31, 9.23, 7.53], [5.44, 3.98, 6.22], [0.96, 9.27, 10.55], [0.19, 5.88, 8.45], [7.48, 4.4, 2.84]], "N": [[10.24, 1.01, 2.49], [4.71, 4.22, 9.23], [0.66, 0.31, 8.63], [2.66, 4.5, 7.39], [10.22, 3.63, 0.72], [4.69, 4.67, 1.64], [9.81, 3.27, 4.14], [2.13, 4.02, 2.09], [0.5, 5.87, 2.14], [0.42, 7.67, 4.0], [1.9, 5.21, 10.11], [2.13, 8.8, 8.65], [7.44, 2.69, 6.7], [9.26, 1.63, 10.36], [3.03, 6.77, 2.87], [7.24, 8.03, 0.92], [9.38, 6.52, 10.31], [0.62, 2.93, 8.86], [1.8, 6.92, 6.73], [2.61, 8.39, 4.77], [1.86, 9.5, 2.16], [2.68, 0.1, 6.33], [5.55, 7.01, 3.06], [5.0, 6.66, 0.23], [5.91, 9.07, 9.1], [6.58, 10.29, 6.28], [4.24, 8.62, 6.96], [2.86, 2.03, 8.55], [3.97, 1.85, 2.58], [8.79, 4.24, 8.86], [7.11, 4.67, 0.44], [1.85, 0.98, 0.68], [3.99, 2.45, 0.32], [4.82, 9.11, 4.47], [9.17, 9.32, 9.85], [1.55, 4.91, 4.79], [1.3, 2.51, 6.07], [8.37, 6.6, 3.1]], "O": [[9.97, 4.31, 6.57], [8.67, 0.86, 5.11], [1.82, 0.98, 3.86], [5.76, 3.44, 4.09], [7.04, 6.58, 9.07], [7.38, 5.22, 6.8], [8.29, 0.55, 8.05], [6.05, 0.83, 3.96], [5.33, 1.27, 8.94], [0.57, 9.24, 6.39], [6.73, 7.78, 6.79], [3.92, 2.1, 5.21], [8.21, 2.23, 2.45], [9.17, 7.05, 7.39], [9.9, 8.28, 1.63], [7.3, 9.08, 3.59], [7.09, 0.35, 10.57], [4.03, 6.08, 5.34], [3.8, 6.53, 8.5], [4.52, 10.4, 0.49]], "Si": [[9.94, 7.02, 2.74], [8.43, 3.94, 7.17], [5.67, 10.59, 9.92], [4.3, 2.51, 9.3], [1.78, 5.33, 3.13], [9.8, 3.12, 9.71], [5.5, 4.9, 0.1], [0.29, 3.71, 5.28], [3.62, 9.46, 5.63], [3.03, 7.74, 7.81], [0.99, 4.71, 0.9], [8.2, 5.4, 10.04], [4.51, 6.36, 1.86], [8.9, 8.04, 0.33], [3.17, 5.11, 9.02], [7.15, 7.68, 2.69], [1.61, 10.03, 7.6], [6.3, 9.94, 4.53], [3.6, 1.01, 1.09], [9.51, 2.13, 1.38], [1.9, 8.23, 3.19], [9.24, 1.76, 3.79], [1.11, 7.96, 5.53], [7.64, 6.67, 7.47], [8.49, 0.26, 9.73], [1.46, 1.48, 9.52], [1.25, 0.47, 2.38], [2.56, 5.55, 6.02], [5.84, 9.03, 7.34], [7.7, 1.06, 6.54], [4.26, 7.4, 4.21], [4.98, 2.05, 3.91], [1.81, 3.01, 7.62], [3.66, 3.36, 1.72], [6.2, 7.7, 10.19], [2.38, 1.44, 5.31]]}}, "density": {"method": "The volume that VASP's r²SCAN+rVV10 gave after the learned potential's quench.", "known_error": "It was 4% from the measured density (root mean square) in 45 oxide glasses and dense films.", "g_per_cm3": 2.88}, "thermal_conductivity": {"method": "Calculated by the harmonic theory of Allen and Feldman, in r²SCAN+rVV10 without spin, by our plane-wave PAW DFT code. That relaxed the cell's atoms again at its volume, to 0.003 eV/Å, and found its force constants by perturbation theory, at 500 eV and Γ. They were interpolated to 4×4×4 wavevectors, with the long-ranged forces of the Born charges. A mode's diffusivity sums its couplings to the others by the heat flux, and we gave that sum's delta function a Gaussian's standard deviation of 1.7 meV, which is four spacings of the lower half of the modes. The modes have Bose–Einstein statistics, and the structure is frozen at every temperature. Anharmonicity, the long free paths of sound waves, any electrons' heat and a film's interfaces are left out.", "known_error": "It usually reads low, and it failed its check on films. For about 55 bulk oxide glasses at room temperature, it gave a median 0.8 of the measured value, and 0.65 to 1.1 for eight in ten. About a quarter of those were measured as diffusivities, which we multiplied by our own heat capacities. For 19 oxide and nitride films the median was 0.8 too, but that range was 0.5 to 1.6, and it predicted the changes between one laboratory's films no better than assuming none. In–Zn and In–Ga–Zn oxides read 0.45 to 0.75, and no oxide of Hf or Zr could be checked. Other temperatures are nearly unchecked, and the cold values can be much lower still, as Si₃N₄'s was at 100 K.", "at_300_k_w_per_m_k": 1.11, "along_x_y_and_z_at_300_k_w_per_m_k": [1.01, 1.16, 1.15], "by_temperature_w_per_m_k": {"100 K": 0.436, "150 K": 0.681, "200 K": 0.866, "250 K": 1.0, "300 K": 1.11, "400 K": 1.25, "500 K": 1.34, "600 K": 1.39}}, "dielectric_response": {"method": "Perturbation theory in r²SCAN+rVV10 by our DFT code, on a shifted 2×2×2 mesh, with the ions' part from the harmonic modes at Γ. One soft mode can dominate that part in a cell.", "known_error": "These weren't themselves checked against measurements. In 356 oxide cells both constants were a median 2% above those of a method in VASP, whose static constant erred by about 25% against measured oxides. That one was 1.6 to 1.8 times too high for five of nine films with much La or Zr, and only 0.4 to 0.6 of the four highest measured constants, those of Nb₂O₅, SrTa₂O₆, LaLuO₃ and a bismuth borate.", "electronic_dielectric_constant": 3.51, "static_dielectric_constant": 7.98, "mean_born_charges_e": {"Ca": 2.41, "N": -2.32, "O": -1.97, "Si": 3.21}}, "run_times": ["r²SCAN+rVV10 relaxation, perturbation theory with a field and Allen–Feldman sums in our DFT code (99 atoms): 345 s on 16 vCPUs (Intel Xeon)."]}